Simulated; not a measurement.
{"material": "amorphous SiO₂/largely crystalline HfO₂ with an oxide layer of 50% P and 50% Zr", "family": "dipole layers between amorphous silica and largely crystalline hafnia", "design": {"dopant": "Zr", "codopant": "P", "share": 50}, "added_cations_1e14_per_cm2": {"P": 3.63, "Zr": 3.63}, "method": "Learned potentials made this structure. NEP89 quenched the two films, and PET-MAD relaxed them, and then, with every mass set to 25 u, melted the middle of the stack at 5000 K, held it at 3200 K for 4.5 ps, cooled it to 1400 K in 9 ps and then to 100 K, and relaxed it. r²SCAN at 500 eV (PAW, Γ point, dipole correction) then relaxed it for up to 12 steps, towards 0.12 eV/Å. Atoms tagged 0 stayed where the potentials put them, and those tagged 2 moved as one body. The undoped stacks' and crystalline oxides' values were calculated beforehand in the DFT code, with the same PAW files. A threshold shift is the vacuum step of a blank, which is the same stack with a layer of HfO₂, less this stack's. In trials with P alone, no chain of bonds joined the silica to the hafnia in 3 of 16 cells. The shift of such a cell is that of two separate faces with the oxide between them, and not of a bonded gate stack.", "check_against_measurements": "This method missed its check: for six elements, differences between mean shifts were 0.32 V off, where 0.25 was allowed and predicting no change gives 0.44. That supports a large change's direction, and not its size. The other quantities are unchecked. No measured shift was compared for P. No measured shift was compared for Zr.", "limits": "There is no silicon channel, gate metal or fixed charge, and the layer was put at the interface by hand. The potentials have no explicit long-range electrostatics. PET-MAD's energies favour large dipoles more than r²SCAN's do, so it probably exaggerates differences between layers. The slab's free faces can set its gap. The melt's height is fixed by an assumed volume for each oxide, which the added thickness mostly repeats.", "note": "This is one small glass. Its step scatters from glass to glass by 0.6 to 1.2 V, depending on the layer, so only the mean of many is a prediction. A state's shares are as the DFT code divides it among the atoms, and another division would give other shares.", "zero_of_the_shifts": "The blank only adds HfO₂ to HfO₂, which should shift nothing, yet its vacuum step lies 0.26 ± 0.05 V from that of the stack with no layer, for an unknown cause. So the zero of these shifts is unsure by about that much, and those from the blank were mostly more negative than the measured ones.", "threshold_shift_of_all_cells_V": {"mean": -0.347, "standard_error": 0.082, "cells": 127, "mean_from_the_stack_with_no_layer": -0.082}, "r2SCAN": {"vacuum_step_hafnia_less_silica_eV": -2.52, "slab_gap_eV": 3.591, "highest_filled_state_shares": {"O": 0.96, "Si": 0.02, "Hf": 0.0, "P": 0.0, "Zr": 0.01}, "lowest_empty_state_shares": {"O": 0.4, "Si": 0.0, "Hf": 0.6, "P": 0.0, "Zr": 0.0}, "threshold_shift_V": 1.522, "largest_force_left_eV_per_angstrom": 0.071, "dopants": {"P": {"effective_coordination_number": 3.93, "oxygen_bond_angstrom": 1.538, "share_of_its_oxygens_on_Si": 0.19, "share_of_its_oxygens_on_Hf": 0.44}, "Zr": {"effective_coordination_number": 4.49, "oxygen_bond_angstrom": 2.019, "share_of_its_oxygens_on_Si": 0.47, "share_of_its_oxygens_on_Hf": 0.26}}, "Si_O_Si_bridges": 42, "oxygens_on_one_Si": 12, "O_O_bonds": 0}, "structure_from_the_learned_potentials": {"cell_angstrom": [10.5, 10.5, 30.0], "elements": "O O Si Si Si Si O Si O O O Si O O O O O O O O Si Si Si Si O O O O O O O Si O O O O O O Si O Si O O O Si Si Si Si O O Si Si Si O O O Si O O O O O O Si Si Si O O O O O O Hf O O O Hf O Hf O O Hf Hf O Hf O O O O Hf O Hf Hf O O O O O O O O O O O O O O O O Hf O O Hf Hf O Hf O O O O Hf Hf Hf O Hf Hf Hf Hf O O O O O O Hf O O O O Hf Hf O O Hf O O O O P P O O O Zr Zr P O O O O O O O P O O O Zr Zr O", "tags": "01000011111001110101001001000010001001101101101111101111101100010011000011211122222122212221112211222121211111121222211212121221121122211211212111111111111111111111111111", "positions_angstrom": [[1.488, 1.186, 7.09], [3.58, 1.291, 10.252], [5.208, 3.607, 6.434], [2.001, 6.512, 8.654], [0.108, 1.765, 7.784], [2.524, 10.424, 6.864], [0.862, 3.45, 11.528], [10.096, 10.066, 11.82], [3.268, 2.211, 12.743], [9.541, 9.877, 13.335], [6.828, 0.946, 13.96], [10.142, 4.735, 8.084], [2.964, 9.984, 8.382], [8.591, 7.425, 10.071], [4.539, 9.352, 10.18], [0.287, 1.009, 11.772], [0.076, 7.246, 5.29], [8.175, 5.069, 11.552], [6.92, 10.474, 6.302], [7.259, 8.212, 13.933], [5.449, 0.636, 6.636], [6.545, 5.991, 6.575], [4.944, 4.913, 12.286], [3.738, 6.014, 6.298], [5.057, 3.62, 8.05], [6.772, 3.64, 9.818], [7.717, 6.801, 5.819], [5.443, 2.107, 5.957], [2.614, 6.814, 5.466], [1.752, 9.341, 5.932], [2.179, 7.133, 10.11], [5.653, 4.68, 9.113], [9.348, 0.839, 7.275], [1.266, 7.563, 7.658], [6.782, 8.868, 11.094], [9.539, 5.99, 7.263], [3.376, 6.123, 7.883], [2.033, 7.381, 12.72], [7.932, 3.538, 10.929], [9.103, 8.836, 6.405], [5.337, 9.365, 11.601], [0.634, 1.749, 9.306], [10.342, 3.314, 7.304], [2.709, 10.194, 12.345], [6.757, 2.499, 13.455], [9.23, 7.217, 6.219], [3.637, 0.949, 11.868], [6.6, 6.828, 14.352], [5.025, 5.178, 10.602], [9.201, 4.922, 9.381], [0.112, 2.247, 10.753], [4.172, 0.146, 9.261], [1.192, 7.408, 11.373], [9.126, 2.656, 10.3], [7.811, 2.608, 12.269], [0.021, 6.282, 11.359], [9.123, 5.996, 10.605], [7.96, 9.428, 8.499], [5.2, 0.45, 12.038], [8.919, 10.101, 10.726], [6.523, 4.466, 6.008], [3.907, 4.44, 5.871], [3.986, 0.092, 6.116], [8.022, 8.95, 10.052], [1.427, 7.761, 6.042], [8.323, 10.082, 7.073], [5.681, 4.609, 16.153], [3.39, 4.867, 12.643], [5.176, 6.732, 6.108], [1.083, 5.178, 8.694], [6.45, 5.825, 8.226], [5.37, 0.556, 8.255], [7.715, 1.163, 20.55], [0.709, 6.606, 19.661], [7.512, 4.317, 22.888], [9.162, 8.186, 20.89], [9.745, 10.373, 17.737], [0.328, 9.15, 18.772], [7.512, 8.098, 24.267], [0.517, 6.852, 22.685], [4.012, 4.323, 22.897], [5.762, 5.434, 23.171], [4.01, 8.101, 24.272], [9.453, 0.333, 21.129], [5.762, 0.19, 23.179], [0.512, 4.322, 22.897], [9.262, 1.552, 24.659], [3.624, 4.168, 18.5], [2.261, 1.557, 24.667], [4.012, 2.853, 24.291], [5.762, 1.554, 24.657], [0.609, 8.333, 20.486], [7.528, 7.348, 20.412], [1.828, 3.25, 20.208], [2.262, 9.249, 24.704], [2.262, 4.002, 24.71], [7.936, 10.394, 18.92], [10.379, 4.19, 18.457], [9.258, 3.998, 24.709], [0.515, 9.576, 22.887], [4.004, 1.604, 22.704], [8.273, 8.603, 16.368], [2.26, 6.807, 24.65], [5.193, 1.963, 16.885], [7.51, 1.6, 22.702], [7.134, 2.349, 18.975], [7.169, 7.456, 18.308], [5.344, 5.224, 20.959], [7.982, 4.295, 17.018], [4.239, 5.678, 17.09], [5.596, 3.502, 12.878], [4.0, 6.852, 22.686], [3.653, 1.946, 17.987], [0.514, 8.099, 24.272], [5.764, 9.245, 24.699], [2.262, 0.195, 23.185], [7.512, 9.572, 22.881], [5.713, 8.163, 20.748], [10.431, 1.384, 18.7], [4.01, 9.576, 22.887], [6.692, 0.847, 17.538], [0.512, 2.852, 24.291], [3.95, 10.397, 20.427], [9.263, 6.802, 24.639], [0.446, 1.793, 20.555], [9.262, 5.433, 23.171], [2.262, 5.439, 23.176], [4.124, 7.041, 20.531], [5.88, 0.334, 21.07], [5.765, 3.999, 24.71], [2.664, 5.472, 20.914], [2.085, 0.484, 21.039], [5.76, 6.805, 24.637], [0.514, 1.604, 22.704], [7.512, 2.85, 24.287], [2.8, 8.546, 20.588], [9.111, 2.823, 20.656], [9.261, 9.243, 24.697], [8.142, 5.497, 20.179], [3.891, 3.808, 20.711], [9.263, 0.189, 23.18], [1.22, 2.059, 14.499], [7.51, 6.846, 22.683], [1.518, 5.0, 18.996], [3.544, 6.438, 15.315], [7.301, 3.198, 14.876], [7.633, 5.642, 14.912], [1.385, 7.6, 15.311], [7.154, 4.43, 15.775], [1.536, 0.972, 15.518], [0.52, 8.865, 11.29], [6.046, 9.439, 17.099], [8.192, 0.702, 16.332], [8.54, 3.966, 19.049], [1.948, 3.59, 13.17], [6.927, 8.187, 16.996], [5.703, 6.074, 13.234], [2.53, 10.399, 15.047], [4.293, 6.873, 18.559], [1.459, 5.062, 14.686], [3.911, 0.029, 18.518], [4.242, 2.025, 19.977], [2.132, 1.716, 16.754], [1.981, 6.241, 15.489], [4.721, 8.556, 12.87], [0.268, 0.234, 16.003], [2.072, 5.708, 17.029], [8.05, 9.982, 14.565], [2.912, 8.805, 13.716], [6.068, 7.234, 16.002]]}, "structure_after_r2SCAN": {"cell_angstrom": [10.5, 10.5, 30.0], "elements": "O O Si Si Si Si O Si O O O Si O O O O O O O O Si Si Si Si O O O O O O O Si O O O O O O Si O Si O O O Si Si Si Si O O Si Si Si O O O Si O O O O O O Si Si Si O O O O O O Hf O O O Hf O Hf O O Hf Hf O Hf O O O O Hf O Hf Hf O O O O O O O O O O O O O O O O Hf O O Hf Hf O Hf O O O O Hf Hf Hf O Hf Hf Hf Hf O O O O O O Hf O O O O Hf Hf O O Hf O O O O P P O O O Zr Zr P O O O O O O O P O O O Zr Zr O", "tags": "01000011111001110101001001000010001001101101101111101111101100010011000011211122222122212221112211222121211111121222211212121221121122211211212111111111111111111111111111", "positions_angstrom": [[1.488, 1.186, 7.09], [3.545, 1.343, 10.161], [5.208, 3.607, 6.434], [2.001, 6.512, 8.654], [0.108, 1.765, 7.784], [2.524, 10.424, 6.864], [0.819, 3.607, 11.398], [10.232, 10.151, 11.692], [3.2, 2.386, 12.586], [9.707, 9.893, 13.21], [6.808, 0.963, 13.854], [10.142, 4.735, 8.084], [2.964, 9.984, 8.382], [8.525, 7.484, 10.157], [4.54, 9.396, 10.231], [0.341, 1.133, 11.742], [0.076, 7.246, 5.29], [8.244, 5.092, 11.571], [6.92, 10.474, 6.302], [7.425, 8.218, 13.651], [5.449, 0.636, 6.636], [6.545, 5.991, 6.575], [4.931, 4.956, 12.204], [3.738, 6.014, 6.298], [5.057, 3.62, 8.05], [6.79, 3.689, 9.814], [7.717, 6.801, 5.819], [5.443, 2.107, 5.957], [2.614, 6.814, 5.466], [1.752, 9.341, 5.932], [2.242, 7.118, 10.103], [5.653, 4.68, 9.113], [9.348, 0.839, 7.275], [1.266, 7.563, 7.658], [6.836, 9.135, 11.127], [9.539, 5.99, 7.263], [3.376, 6.123, 7.883], [2.088, 7.565, 12.68], [7.979, 3.595, 10.878], [9.103, 8.836, 6.405], [5.368, 9.554, 11.621], [0.672, 1.763, 9.288], [10.342, 3.314, 7.304], [2.723, 10.315, 12.298], [6.745, 2.518, 13.348], [9.23, 7.217, 6.219], [3.595, 1.092, 11.779], [6.685, 6.888, 14.077], [4.973, 5.175, 10.544], [9.218, 4.994, 9.398], [0.131, 2.333, 10.688], [4.172, 0.146, 9.261], [1.258, 7.514, 11.325], [9.141, 2.69, 10.218], [7.804, 2.619, 12.173], [0.045, 6.425, 11.364], [9.149, 6.069, 10.625], [7.96, 9.428, 8.499], [5.173, 0.652, 11.966], [9.023, 10.181, 10.642], [6.523, 4.466, 6.008], [3.907, 4.44, 5.871], [3.986, 0.092, 6.116], [8.051, 9.038, 10.061], [1.427, 7.761, 6.042], [8.323, 10.082, 7.073], [5.759, 4.717, 15.886], [3.39, 5.004, 12.608], [5.176, 6.732, 6.108], [1.083, 5.178, 8.694], [6.45, 5.825, 8.226], [5.37, 0.556, 8.255], [7.812, 1.298, 20.176], [0.732, 6.681, 19.38], [7.593, 4.493, 22.518], [9.221, 8.36, 20.538], [9.823, 10.434, 17.446], [0.448, 9.215, 18.438], [7.594, 8.274, 23.896], [0.599, 7.027, 22.315], [4.094, 4.498, 22.527], [5.844, 5.609, 22.801], [4.092, 8.276, 23.902], [9.546, 0.476, 20.772], [5.844, 0.365, 22.809], [0.594, 4.498, 22.527], [9.343, 1.728, 24.289], [3.756, 4.306, 18.184], [2.343, 1.732, 24.296], [4.093, 3.028, 23.92], [5.844, 1.73, 24.287], [0.681, 8.428, 20.16], [7.597, 7.503, 20.096], [1.949, 3.39, 19.915], [2.344, 9.425, 24.333], [2.344, 4.177, 24.34], [7.975, 10.487, 18.589], [10.483, 4.249, 18.17], [9.34, 4.173, 24.338], [0.596, 9.752, 22.517], [4.086, 1.779, 22.334], [8.386, 8.638, 16.085], [2.342, 6.982, 24.28], [5.307, 2.086, 16.513], [7.592, 1.775, 22.332], [7.255, 2.474, 18.601], [7.208, 7.577, 18.01], [5.449, 5.405, 20.605], [8.072, 4.503, 16.767], [4.323, 5.823, 16.768], [5.587, 3.567, 12.852], [4.082, 7.028, 22.316], [3.807, 2.098, 17.661], [0.596, 8.275, 23.901], [5.846, 9.421, 24.328], [2.344, 0.371, 22.814], [7.594, 9.748, 22.51], [5.761, 8.361, 20.401], [10.464, 1.469, 18.385], [4.092, 9.752, 22.517], [6.796, 0.957, 17.16], [0.594, 3.028, 23.921], [4.06, 10.524, 20.069], [9.345, 6.978, 24.269], [0.542, 1.937, 20.193], [9.344, 5.608, 22.801], [2.343, 5.615, 22.805], [4.205, 7.205, 20.16], [5.972, 0.509, 20.72], [5.847, 4.174, 24.339], [2.766, 5.629, 20.556], [2.182, 0.637, 20.672], [5.842, 6.981, 24.267], [0.595, 1.78, 22.334], [7.594, 3.026, 23.917], [2.865, 8.684, 20.233], [9.202, 2.961, 20.336], [9.342, 9.418, 24.326], [8.288, 5.666, 19.909], [3.993, 3.952, 20.364], [9.345, 0.365, 22.81], [1.222, 2.268, 14.37], [7.592, 7.021, 22.313], [1.593, 5.115, 18.693], [3.551, 6.62, 15.047], [7.388, 3.215, 14.743], [7.707, 5.676, 14.591], [1.445, 7.845, 15.242], [7.236, 4.522, 15.521], [1.624, 1.195, 15.37], [0.66, 8.989, 11.097], [6.162, 9.547, 16.683], [8.341, 0.745, 16.031], [8.638, 4.123, 18.756], [1.895, 3.776, 13.033], [7.015, 8.273, 16.679], [5.714, 6.176, 13.02], [2.71, 10.702, 14.94], [4.406, 7.043, 18.196], [1.371, 5.333, 14.48], [4.084, 0.17, 18.162], [4.337, 2.164, 19.644], [2.152, 1.991, 16.606], [1.991, 6.452, 15.284], [4.82, 8.776, 12.945], [0.418, 0.355, 15.803], [2.151, 5.842, 16.782], [8.117, 10.003, 14.296], [2.969, 8.981, 13.704], [6.158, 7.302, 15.711]]}, "run_times": ["melt and quench of 2 cells with the learned potential PET-MAD, 64 runs (170 atoms): 2,089 to 5,265 s each on 4 vCPUs (AMD EPYC, Intel Xeon).", "r²SCAN relaxation, 128 runs (170 atoms): 126 to 1,198 s each on 16 vCPUs (AMD EPYC, Intel Xeon).", "HSE06 single point, 4 runs (170 atoms): 763 to 935 s each on 16 vCPUs (Intel Xeon)."]}